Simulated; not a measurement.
{"formula": "Eu4OCl6", "space_group": "P6_3mc", "property": "Mössbauer parameters", "of": {"nucleus": "151Eu"}, "method": {"name": "r²SCAN+rVV10", "program": "dft", "known_error": "In our tests its isomer shifts missed 26 measured ones by 1.3 mm/s on average, of a range of 14."}, "notes": ["The parameters are for atoms at rest. Velocities are for the γ ray of 21.54 keV. The coupling is eQVzz, for the ground level's tabulated quadrupole moment Q of +903 mb (Stone, IAEA, INDC(NDS)-0833, 2021). A site's number counts its element's sites in the structure's order.", "The isomer shift is against EuF₃, from the density at the nucleus by a straight line that is fitted to the measured shifts of 26 sites. It spreads the shifts of Eu(II) about half as widely again as they are measured. For Eu(III) it has held only in oxides and a fluoride. Beside Cl and Br, r²SCAN left that ion partly divalent, and its shift 4 mm/s too low. We haven't compared this nucleus's calculated couplings with measured ones.", "Spin–orbit coupling is left out, which can move the gradients at and beside Eu. In our tests it moved some heavy elements' by next to nothing, and Bi's in Bi₂Se₃ by over half.", "The gradients are those of the magnetic state, whose order, uneven filling of the orbitals or slight distortion can give a site a gradient or an asymmetry that the structure's symmetry forbids.", "The line was fitted to shifts from −13.6 to +0.8 mm/s, so one outside that range may be further off.", "The remaining notes are on the crystal's structure and ground state.", "r²SCAN can make the volume of a compound of divalent Eu 5% too small.", "r²SCAN puts europium's filled 4f states too high, so the real gap may be much wider than r²SCAN's.", "r²SCAN+rVV10 can choose the wrong magnetic order, or give one to a crystal that really has none."], "structure": {"cell": {"a": 9.348, "c": 7.056}, "sites": [["Eu", "2b", "1/3", "2/3", 0], ["Eu", "6c", 0.1962, 0.8038, 0.434], ["O", "2b", "1/3", "2/3", 0.329], ["Cl", "6c", 0.1408, 0.8592, 0.0399], ["Cl", "6c", 0.4678, 0.5322, 0.7205]], "relaxed_in": "r²SCAN+rVV10", "starting_structure": "a measured one from the Crystallography Open Database"}, "values": {"sites": {"Eu1": {"isomer_shift_mm_per_s": -13.8, "quadrupole_coupling_mm_per_s": -30.04, "Vzz_1e21_V_per_m2": -23.9, "asymmetry": 0, "Vzz_axis": "along c (towards a neighbouring O)"}, "Eu2": {"isomer_shift_mm_per_s": -13.6, "quadrupole_coupling_mm_per_s": -24.75, "Vzz_1e21_V_per_m2": -19.7, "asymmetry": 0.03, "Vzz_axis": "towards a neighbouring O"}}, "mean_isomer_shift_mm_per_s": -13.6}, "ground_state": {"method": "r²SCAN+rVV10", "program": "dft", "energy_above_hull_meV_per_atom": 0, "magnetic_order": "ferromagnetic"}, "notes_on_the_results": {"notes": ["No hyperfine field is given, since in our tests at Eu and Gd its contact part was 3 to 8 times the whole measured field."]}, "run_times": {"this_property": ["r²SCAN+rVV10 single point with electric field gradients (22 atoms, 96 k-points, spin-polarised): 88 s on 16 vCPUs (AMD EPYC)."]}}